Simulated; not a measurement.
{"formula": "CdP2", "space_group": "Pna2_1", "property": "vacancy", "of": {"defect": "Cd vacancy", "charge": 0}, "method": {"name": "r²SCAN supercell, relaxed in a fixed cell", "program": "dft", "known_error": "In 25 pure metals the vacancy's energy was 0.3 eV from the measured one on average and up to 1.1 eV off, and five vacancies other than O's in compounds with a gap were 0.2 to 1.1 eV too low; no alloy or metallic compound was checked, and of magnetic compounds only two oxides, whose O vacancies were 0.3 and 0.9 eV too high."}, "notes": ["It is in a supercell of 72 atoms that repeats every 10.9 Å.", "In the compound the chemical potential of Cd is at most its element's, and wherever it is lower, the vacancy costs less by as much.", "Only the neutral defect was calculated, though in a crystal with a gap a charged one may cost less.", "The remaining notes are on the crystal's structure and ground state.", "The gap in r²SCAN is typically 20 to 30% too narrow, by our tests."], "values": {"formation_energy_with_its_atom_put_in_its_element_eV": 3.04, "the_same_with_no_atom_moved_eV": 3.15, "element_as": "hcp Cd (space group P6_3/mmc)", "change_of_net_moment_muB": 0.0}, "structure": {"cell": {"a": 9.931, "b": 5.434, "c": 5.202}, "sites": [["Cd", "4a", 0.1522, 0.1009, 0], ["P", "4a", 0.0065, 0.726, 0.1489], ["P", "4a", 0.12, 0.4409, 0.3456]], "relaxed_in": "r²SCAN", "starting_structure": "a measured one from the Crystallography Open Database"}, "ground_state": {"method": "r²SCAN", "program": "dft", "energy_above_hull_meV_per_atom": 0, "magnetic_order": "none"}, "notes_on_the_results": {"notes": ["Relaxing moves the nearest atoms: 4 P by between 0.20 Å inwards and 0.04 Å outwards.", "Some of its spins oppose each other, with up to 0.2 μB on one atom. The crystal's gap in r²SCAN is 1.63 eV, and the vacancy leaves 2.0 empty states about 0.2 eV above the valence band.", "A learned potential (PET-OMat) gave DFT its first guess, and found no other low minimum by pushing the atoms around this vacancy. Four further starting structures for DFT had a new bond between two of the vacancy's anions. Those gave no clearly lower form."]}, "run_times": {"this_property": ["The learned potential PET-OMat, relaxations of a supercell with a vacancy (71 atoms, 1 defect position): 42 s on 16 vCPUs (AMD EPYC).", "r²SCAN relaxation in a fixed cell, 11 runs (4 k-points): from 33 s (72 atoms, 5 steps) to 2.6 min (71 atoms, spin-polarised, 7 steps) on 16 vCPUs (AMD EPYC), summing to 16 min.", "r²SCAN single point, 12 runs (71 atoms, spin-polarised): from 45 s (4 k-points) to 2.8 min (16 k-points) on 16 vCPUs (AMD EPYC), summing to 18 min.", "r²SCAN single point, 2 runs (12 atoms): 11 s (24 k-points) and 19 s (96 k-points) on 4 vCPUs (AMD EPYC).", "Together these used 9.4 vCPU-hours.", "Its runs, timed or not, include those on the perfect crystal, but not any shared ones behind its element's energy."]}}